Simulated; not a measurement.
{"material": "amorphous Ta₉₄Nb₆ oxide", "family": "optical oxide films and glasses", "design": {"base": "Ta", "second": "Nb", "second_percent": 6, "third": null, "third_percent": 0, "fourth": null, "fourth_percent": 0}, "nominal_atomic_percent": {"Nb": 1.71, "O": 71.43, "Ta": 26.86}, "method": "One cell of this glass, which learned potentials quenched from the melt and DFT then relaxed. One cell's values scatter about the glass's. Springs kept the hot anions from pairing. So fast a quench leaves more disorder than a real glass has, and the composition may really crystallise or unmix. VASP then calculated the cells in r²SCAN+rVV10 at one k-point, without spin. A cell counts as relaxed if no force is over 0.15 eV/Å. A learned potential proposes how the ions follow a strain or a field, and directions in which it slides are pinned. That can leave one cell's modulus a fifth too high. The moduli are Voigt's averages, an upper bound. Neighbours are counted within 1.32 times the cation's usual distance to its three nearest anions, and their means are over the cations. The mean bond length averages each kind of bond's median. The formation energy is from the elements' crystals and molecules, whose runs had their own cutoff and k-meshes, with no correction. The electrons' responses are plain r²SCAN's. The spectrum is of independent electrons on a finer mesh, with the empty bands raised by HSE06's shift. Tauc's line is fitted where α is 30,000 to 200,000 per cm, and no gap is given where it ends well below the cells' lowest transitions. The index is at 633 nm, from ε∞ in a finite field, with that spectrum's dispersion.", "check_against_measurements": {"summary": "Against measurements on dense films and bulk glasses of oxides and oxynitrides, this method's mean error, and its root-mean-square error in a change, were: density 1% low and 5% (45 cases); Young's modulus 18% low and 21% (29 cases); index 1% high and 3% (34 cases); dielectric constant κ 3% low and 37% (76 cases); Tauc gap 13% low and 23% (31 cases, and 1 with no value). Over amorphous materials of all sorts, they were 1% high and 2% for 50 bond lengths, and 1% high and 13% for 53 coordination numbers. No formation energy or thermal conductivity was compared.", "properties": {"density": {"bar": "met", "least_change_taken_as_resolved": "12%"}, "Young's modulus": {"bar": "missed, with an error in a change of 21% (23% among films), against a bar of 11% and 64% for predicting no change", "least_change_taken_as_resolved": "26%"}, "refractive index": {"bar": "missed, with an error in a change of 4.1% among films, against a bar of 3.5% and 19% for predicting no change", "least_change_taken_as_resolved": "7%"}, "dielectric constant κ": {"bar": "missed, with an error in a change of 37% (45% among films), against a bar of 15% and 90% for predicting no change", "least_change_taken_as_resolved": "57%"}, "Tauc gap": {"bar": "missed, with an error in a change of 23%, against a bar of 9% and 39% for predicting no change", "least_change_taken_as_resolved": "26%"}, "mean bond length": {"bar": "missed, with an error in a change of 2.7% among films, against a bar of 2% and 22% for predicting no change", "least_change_taken_as_resolved": "4%"}, "mean coordination number": {"bar": "missed, with an error in a change of 13% (15% among films), against a bar of 10% and 69% for predicting no change", "least_change_taken_as_resolved": "17%"}}}, "atoms_in_the_cell": {"Nb": 2, "O": 70, "Ta": 26}, "density_g_per_cm3": 6.689, "youngs_modulus_gpa": 89.751, "mean_coordination": 5.643, "mean_bond_length_angstrom": 1.939, "formation_energy_ev_per_atom": -2.996, "bulk_modulus_gpa": 71.53, "shear_modulus_gpa": 34.763, "failures": [], "structure_from_the_learned_potential": {"cubic_cell_side_angstrom": 11.573, "positions_angstrom": {"Nb": [[10.142, 4.51, 5.171], [3.214, 5.63, 1.346]], "O": [[1.883, 2.895, 3.972], [4.549, 1.883, 1.434], [3.717, 0.907, 7.808], [8.677, 1.608, 10.471], [0.618, 10.143, 1.548], [9.238, 0.911, 7.041], [4.4, 4.523, 2.463], [11.43, 8.936, 10.664], [10.886, 3.001, 2.43], [1.605, 7.114, 9.341], [1.466, 1.417, 8.689], [1.972, 1.155, 1.938], [5.521, 9.074, 0.722], [6.194, 2.872, 10.674], [2.871, 8.955, 11.551], [9.24, 10.583, 11.186], [3.608, 5.539, 11.154], [0.13, 7.749, 7.028], [10.897, 0.753, 0.555], [4.419, 8.097, 4.268], [9.421, 2.85, 5.145], [6.354, 9.365, 9.451], [6.432, 9.613, 3.364], [10.431, 5.215, 1.115], [1.092, 9.613, 8.377], [6.631, 0.391, 0.454], [2.146, 10.878, 6.614], [3.682, 10.223, 9.187], [11.036, 10.36, 6.268], [5.784, 0.535, 9.539], [1.475, 6.346, 1.778], [4.426, 7.59, 9.898], [4.719, 3.192, 8.179], [9.138, 5.439, 6.431], [5.58, 8.153, 6.701], [10.342, 6.464, 9.27], [6.913, 3.348, 5.323], [10.815, 7.887, 2.535], [7.404, 5.11, 9.295], [9.877, 9.085, 8.542], [2.301, 3.853, 1.426], [0.308, 5.284, 4.145], [8.701, 10.899, 2.063], [8.017, 10.044, 6.927], [2.321, 4.45, 9.184], [2.532, 3.245, 6.702], [9.53, 9.496, 4.166], [0.075, 4.136, 6.276], [5.508, 5.689, 4.915], [6.259, 0.826, 6.383], [4.086, 11.211, 11.537], [7.98, 0.567, 4.559], [4.212, 7.142, 1.896], [3.436, 10.086, 2.425], [11.099, 0.094, 3.415], [2.744, 8.145, 6.266], [9.555, 5.187, 3.42], [9.507, 3.841, 8.833], [2.88, 5.645, 5.115], [7.943, 7.267, 7.971], [4.58, 2.73, 4.055], [1.473, 11.217, 10.708], [10.762, 11.461, 9.077], [7.342, 2.478, 7.994], [8.475, 4.06, 0.046], [8.683, 2.007, 1.708], [3.948, 6.155, 7.609], [3.544, 2.098, 10.33], [7.272, 4.176, 2.651], [0.96, 9.226, 4.368]], "Ta": [[3.172, 6.19, 9.308], [11.307, 6.079, 2.468], [5.551, 1.52, 7.997], [2.452, 10.537, 0.72], [4.729, 9.295, 10.546], [11.079, 10.769, 10.763], [0.083, 1.349, 2.152], [2.839, 2.757, 8.581], [6.94, 8.751, 7.781], [8.959, 5.576, 8.358], [11.426, 7.997, 8.937], [7.92, 3.291, 9.905], [4.806, 8.85, 2.542], [2.273, 11.247, 8.473], [5.061, 1.426, 11.219], [8.048, 10.514, 3.687], [1.229, 9.198, 6.36], [9.808, 10.728, 7.526], [1.744, 4.173, 5.329], [4.219, 6.953, 5.783], [9.02, 3.869, 1.82], [8.433, 0.554, 0.448], [3.292, 2.727, 2.544], [11.25, 9.675, 3.18], [7.889, 1.825, 6.081], [5.88, 4.121, 3.97]]}}, "structure_relaxed_by_dft": {"cubic_cell_side_angstrom": 11.427, "positions_angstrom": {"Nb": [[10.237, 4.154, 4.96], [3.325, 5.564, 1.226]], "O": [[1.591, 2.469, 3.668], [4.657, 1.714, 1.692], [3.704, 0.975, 8.013], [8.629, 1.56, 10.717], [0.411, 10.041, 1.289], [8.774, 0.538, 6.942], [4.516, 4.302, 2.151], [11.071, 8.986, 10.323], [10.497, 2.952, 2.958], [1.588, 7.279, 9.079], [1.411, 1.58, 8.645], [2.001, 1.059, 1.692], [5.479, 9.011, 0.505], [6.195, 2.413, 10.248], [2.698, 8.664, 0.086], [9.137, 10.425, 11.332], [3.763, 5.535, 10.901], [0.031, 7.875, 6.804], [10.747, 0.947, 0.836], [4.38, 8.096, 4.129], [8.974, 2.817, 5.236], [6.522, 9.224, 9.031], [6.47, 9.406, 3.069], [10.503, 4.902, 1.138], [0.61, 9.866, 8.104], [6.597, 0.291, 0.726], [2.158, 10.856, 6.522], [3.449, 9.974, 9.01], [10.929, 10.566, 5.956], [5.6, 0.088, 9.634], [1.634, 6.297, 1.712], [4.447, 7.696, 9.64], [4.716, 3.234, 8.244], [9.641, 5.173, 6.407], [5.513, 7.956, 6.68], [10.171, 6.531, 9.117], [6.343, 3.002, 5.091], [10.718, 7.745, 2.274], [7.432, 4.954, 9.192], [9.264, 9.17, 8.017], [2.229, 3.816, 1.31], [0.555, 5.072, 4.014], [9.008, 10.668, 2.453], [7.502, 9.602, 5.859], [2.249, 4.567, 9.16], [2.628, 3.299, 6.719], [9.443, 9.016, 4.222], [0.279, 3.382, 5.78], [5.474, 5.73, 4.831], [5.979, 0.754, 6.651], [3.987, 11.006, 11.351], [7.611, 0.502, 4.47], [4.423, 6.944, 1.848], [3.426, 10.004, 2.356], [11.241, 0.067, 3.498], [2.648, 8.203, 6.162], [9.563, 5.281, 3.427], [9.578, 3.691, 8.869], [2.84, 5.624, 5.072], [7.917, 6.875, 7.428], [3.795, 3.241, 4.163], [1.472, 11.066, 10.493], [10.53, 0.213, 9.232], [7.352, 2.45, 7.922], [8.266, 4.043, 0.175], [8.384, 2.086, 1.978], [3.892, 6.066, 7.478], [3.586, 2.175, 10.435], [7.206, 4.397, 2.801], [0.82, 9.129, 4.133]], "Ta": [[3.214, 6.318, 9.15], [11.299, 5.956, 2.42], [5.581, 1.551, 8.324], [2.326, 10.263, 0.724], [4.949, 9.464, 10.144], [10.925, 10.823, 10.88], [0.211, 1.486, 2.466], [2.837, 2.871, 8.654], [7.13, 8.531, 7.381], [8.979, 5.417, 8.201], [11.317, 8.003, 8.727], [8.017, 3.187, 9.884], [4.807, 8.749, 2.352], [2.197, 11.234, 8.405], [5.003, 1.231, 11.296], [7.88, 10.126, 4.047], [1.089, 9.324, 6.038], [10.04, 10.801, 7.57], [2.059, 3.899, 5.093], [4.072, 7.045, 5.689], [8.878, 3.907, 1.965], [8.401, 0.504, 0.877], [3.123, 2.602, 2.366], [10.797, 9.544, 2.996], [7.529, 1.714, 5.978], [5.638, 4.217, 3.866]]}}, "run_times": ["melt and quench on the learned potential PET-MAD-S 1.6 (with VASP's single points, to correct its pressure), 6 runs (98 atoms): 3,776 to 5,488 s each on 4 vCPUs (AMD EPYC, Intel Xeon).", "r²SCAN+rVV10 relaxation in VASP, 6 runs (98 atoms): 1,026 to 2,100 s each on 16 vCPUs (AMD EPYC, Intel Xeon).", "r²SCAN response to a field in VASP, 4 runs (98 atoms): 1,616 to 3,317 s each on 16 vCPUs (AMD EPYC, Intel Xeon).", "r²SCAN+rVV10 force constants in VASP, 4 runs (98 atoms): 518 to 775 s each on 16 vCPUs (AMD EPYC, Intel Xeon).", "r²SCAN+rVV10 elastic constants in VASP, 5 runs (98 atoms): 832 to 1,442 s each on 16 vCPUs (AMD EPYC, Intel Xeon).", "HSE06 levels in VASP, 4 runs (98 atoms): 259 to 470 s each on 16 vCPUs (AMD EPYC).", "r²SCAN optical spectrum in VASP, 4 runs (98 atoms): 761 to 1,082 s each on 16 vCPUs (AMD EPYC).", "r²SCAN+rVV10 elastic constants in VASP, with no result: 1,642 s on 16 vCPUs (AMD EPYC)."]}